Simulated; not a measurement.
{"formula": "BaCaZnP2", "space_group": "Cmc2_1", "property": "point defect", "of": {"defect": "Ca on Ba's site"}, "method": {"name": "r²SCAN+rVV10 supercell at one k-point, searched from several starting structures in PBEsol, corrected for its size, and set against HSE06's band edges", "program": "VASP 6.6.1, with our DFT code for the band edges and the permittivity, and pydefect 0.10.1 for the correction"}, "notes": ["Charges from +2 to −2 were calculated, in a supercell of 50 atoms whose images lie 10.9 Å apart. There, at one mean-value k-point, away from Γ, VASP relaxed 17 defect structures with PBEsol, and then, with r²SCAN+rVV10, the best at each charge that the defect held. A relaxation stops, often at its first step in the second functional, once it is predicted to gain under 4 meV more in the first or 8 meV in the second, and that gain is counted. One that runs out of steps may have up to 50 meV left. The size correction (after Kumagai and Oba) uses a static permittivity of 15.6 to 18.4 by axis.", "An electron that might trap itself beside it wasn't sought. Only the nearest neighbours are listed, so longer bonds may be left out."], "caution": "The crystal's structure or ground state is in some doubt; see the notes after the results.", "values": {"host_band_gap_eV": 1.19, "stable_charges": [0], "transition_levels": [], "formation_energy_with_fermi_level_at_valence_band_top_eV": {"+2": 0.97, "0": 0.16}, "formation_energy_with_fermi_level_in_mid_gap_eV": 0.16, "growth_for_these_energies": {"favours_the_defect": "most", "chemical_potentials_from_elements_at_0_K_eV": {"Ca": -1.29, "Ba": -1.33}, "in_equilibrium_with": ["solid Ca₂ZnP₂ (structure by analogy)"]}, "opposite_growth": {"chemical_potentials_from_elements_at_0_K_eV": {"Ca": -1.11, "Ba": -0.83}, "in_equilibrium_with": ["solid Ba₂ZnP₂ (structure by analogy)"], "adds_to_formation_energy_eV": 0.32}}, "structure": {"cell": {"a": 4.205, "b": 16.826, "c": 6.932}, "sites": [["Ba", "4a", 0, 0.2021, 0], ["Ca", "4a", 0, 0.0251, 0.2988], ["Zn", "4a", 0, 0.4114, 0.1404], ["P", "4a", 0, 0.1563, 0.5543], ["P", "4a", 0, 0.446, 0.5078]], "relaxed_in": "r²SCAN+rVV10", "starting_structure": "a calculated one from the Open Quantum Materials Database"}, "ground_state": {"method": "r²SCAN+rVV10", "program": "our DFT code", "energy_above_hull_meV_per_atom": 0, "magnetic_order": "none"}, "notes_on_the_results": {"notes": ["Aligned by the mean electrostatic potential, HSE06's valence-band top lies 0.23 eV below r²SCAN+rVV10's, and its conduction-band bottom 0.15 eV above r²SCAN+rVV10's, whose gap is 0.82 eV with the supercell's settings. Unless it is said below, a deep level stays put while those edges move, so its depth changes by that edge's shift.", "The defect is neutral at every Fermi level, with no level in the gap. No positive state was found to be stable in the gap (though the crossing (+2/0) lies only 0.41 eV inside the valence band).", "At a charge of 0, it has 5 P at 2.94 to 3.19 Å, 1 Ca at 3.55 Å and 3 Zn at 3.62 to 3.77 Å, where Ba had 5 P at 3.18 to 3.26 Å, 1 Ca at 3.63 Å and 3 Zn at 3.65 to 3.78 Å.", "The remaining notes are on the crystal's structure and ground state.", "At its size, the gap in r²SCAN+rVV10 is typically 20 to 40% too narrow, by our tests, and can be under half the real one."], "on_the_method": {"known_error": "This sort of defect wasn't checked systematically, but donors' levels deeper than 0.1 eV were 0.4 eV from measured ones on average, and anion vacancies' 0.6 eV; formation energies were 0.5 eV off for Schottky and Frenkel pairs, nearly all in halides, and a like calculation of neutral oxygen vacancies was 0.8 eV off."}}, "run_times": {"this_property": ["Our DFT code, r²SCAN single point, 2 runs (10 atoms): 11 s (48 k-points) and 21 s (162 k-points) on 4 vCPUs (AMD EPYC).", "Our DFT code, r²SCAN single point with band energies (10 atoms, 135 k-points, bands at 99 k-points): 15 s on 16 vCPUs (AMD EPYC).", "Our DFT code, r²SCAN single point with band energies (10 atoms, 135 k-points, bands at 8 k-points): 18 s on 4 vCPUs (AMD EPYC).", "Our DFT code, HSE06 single point (10 atoms, 80 k-points): 99 s on 16 vCPUs (AMD EPYC).", "Our DFT code, r²SCAN single point with band energies (10 atoms, 135 k-points, bands at 4 k-points): 17 s on 4 vCPUs (AMD EPYC).", "Our DFT code, r²SCAN DFPT Γ-point phonons, permittivity and Born charges with their ground state (10 atoms, 135 k-points, further k-points of its own for the field's response): 72 s on 16 vCPUs (AMD EPYC).", "pydefect, finite-size charge corrections, 14 runs: 1 to 2 s each on 4 vCPUs (AMD EPYC), summing to 20 s.", "Its runs, timed or not, include those on the perfect crystal, and any on an element, but not those behind its hull of competing phases."]}}